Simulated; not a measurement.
{"what": "Modifying a surface, as before an etch: added N, on bare Mo(100)", "coverage": "6 N atoms in the cell, which is 7.6 per nm², or 3/4 for each (1×1) cell of the unreconstructed face", "series": "The coverage changes, through 1, 2, 4, 6, 8 and 12 in the cell.", "method": "Plane-wave PAW DFT in our DFT code, with a smooth cutoff centred on 570 eV, a shifted 4×4 mesh, a dipole correction, and Gaussian smearing of 0.2 eV, extrapolated to zero. Slabs and gases were relaxed in r²SCAN+rVV10. RPBE and rev-vdW-DF2 are single points on the r²SCAN+rVV10 structures and lattice, and of those only rev-vdW-DF2 has dispersion. The cell keeps the untreated lattice, so a modified layer can be strained. Energies have no zero-point, thermal or spin–orbit terms, and none is a barrier. Each slab's energy had a search for lower electronic states, spin-polarised ones included. Each gas is the lowest of a few shapes, in each functional's own lowest spin, which needn't be the measured ground state.", "starting_surface": "Mo₅₆, over 79.1 Å². The slab was cut from the bulk crystal, with 7 atomic layers. The lowest 2 are held at the bulk's places. It lacks any reconstruction that needs a larger cell or another number of atoms, which the real clean face can have.", "search": "Basin hopping with short anneals, on the learned potentials PET-MAD-XS and PET-MAD-S (1.6), which have no spin, tried 7,463 structures, with the added atoms on the surface, in its bonds and beneath it. From the lowest, 200 more were tried on another learned potential. The lowest structures at a lower coverage (repeated at other sites) were also tried here, first on a learned potential. The surface's own atoms could move, but none was added or lost. A structure didn't count if a molecule had come off, if two like added atoms had bonded, if one lay among the held atoms, or if it stood over 6 Å above the starting top. DFT calculated 10 of them and relaxed 9, with PET-MAD-S choosing the optimiser's steps. 9 others went uncalculated, for want of time. The lowest in this cell needn't be the real surface's form, nor one that it can reach.", "known_errors": "This kind's check against measurements passed for structures, and missed for energies and levels. In r²SCAN+rVV10, 25 bond lengths of adatoms on metals, Si and Ge were off by a mean 1.3% (0.03 Å), and the commonest site was right in all 30 layers, though for I on Ni(100) the lowest structure was a rebuilt one, and not the measured overlayer. It overbound H, O, Cl and I on metals by a mean 12% of the bond to the free atom (0.41 eV in 14 cases, against a mark of 8%), and by 28% in the four with a halogen. On those 14, rev-vdW-DF2 erred by 12% and RPBE by 5%. They take the lowest calculated coverage, which can be below the measured one. In r²SCAN+rVV10, eight changes of a work function, ionisation energy or electron affinity were off by a mean 38% (0.51 eV, against a mark of 25%), and 11 of 12 measured signs were right. The largest error was 87% (2.6 eV), for O on diamond, where the search found a rebuilt layer that the real surface needn't have. Against nine measured enthalpies of reactions among main-group gases, the bare electronic energies were off by a mean 2% (0.16 eV) in r²SCAN+rVV10, 8% in RPBE, 5% in rev-vdW-DF2 and 2% in HSE06. Against four of tungsten's fluorides, which also lack spin–orbit coupling, r²SCAN+rVV10 overbound by a mean 7% (0.9 eV). Removal energies haven't been checked against measurements, and aren't etch rates. They can jump by several eV between coverages, with how well the hole heals. Of about 1,600 whose remaining atoms another calculation also reached, a fifth were over 10% lower with the rest in its lowest known form. RPBE's removal energies can be far below the others'. In one test each on Si, TiN and HfO₂, relaxing the slabs in RPBE at its own volume raised them by 1, 5 and 19% (up to 0.65 eV), which closed under a fifth of that difference. A second search, twice as hard and from another seed, ended over 0.05 eV a cell above or below the first in 3 of 78 plain overlayers, and in 33 of 76 rebuilt layers. Those 33 differed by a median 3% of the mean reaction energy (0.04 eV), and four by over 10%. On the same structures and one k-point, VASP differed from our DFT code by a mean 0.7% in both 173 reaction energies (0.01 eV) and 100 removal energies (0.03 eV). ", "doubts": ["Some of these results are doubtful; see the notes after them."], "lowest_structure_in_r²SCAN+rVV10": "The added atoms lie on the surface, and break none of its back bonds.", "reaction_energies_eV (negative is downhill)": [{"reaction": "1/2 N₂(g) → N(surface)", "mean_from_the_starting_surface": {"r²SCAN+rVV10": -2.22, "RPBE": -1.62, "rev-vdW-DF2": -2.1}, "methods_on_its_sign": "they agree", "mean_from_4_to_6_in_the_cell": {"r²SCAN+rVV10": -1.2, "RPBE": -0.6, "rev-vdW-DF2": -1.15}}, {"reaction": "N(g) → N(surface)", "mean_from_the_starting_surface": {"r²SCAN+rVV10": -7.01, "RPBE": -6.68, "rev-vdW-DF2": -7.26}, "methods_on_its_sign": "they agree"}, {"reaction": "NH₃(g) → N(surface) + 3/2 H₂(g)", "mean_from_the_starting_surface": {"r²SCAN+rVV10": -1.22, "RPBE": -0.82, "rev-vdW-DF2": -1.26}, "methods_on_its_sign": "they agree"}], "taking_off_an_atom": {"about": "The energy to take one atom of the surface into the gas, alone or with ligands from within 5 Å. PET-MAD-S ranked up to 12 unlike atoms that have enough within that reach, mostly with only their own and the nearest others, and DFT relaxed what the easiest of those left behind. That had no further search, so each value is an upper bound on its reaction's energy in this cell. A lone atom was taken from a modified site. Bonds and moves are net changes, since a like atom can drop into the hole. Only these products were tried.", "from_this_surface": [{"leaves_as": "Mo(g)", "its_unpaired_electrons_in_r²SCAN+rVV10": 6, "energy_eV": {"r²SCAN+rVV10": 6.27, "RPBE": 5.7, "rev-vdW-DF2": 7.07}, "methods_on_the_sign": "they agree", "bonds_cut": {"Mo–Mo": 5, "Mo–N": 2}, "atoms_tried": 12, "largest_move_of_the_rest_Å": 0.5, "doubts": ["Some of these results are doubtful; see the notes after them."], "notes_on_the_results": {"doubts": ["It's magnetic in r²SCAN+rVV10 (12.0 μB over all atoms) but hardly or not at all in RPBE, so that may be r²SCAN's known excess of magnetism."]}}], "from_the_starting_surface": [{"leaves_as": "Mo(g)", "its_unpaired_electrons_in_r²SCAN+rVV10": 6, "energy_eV": {"r²SCAN+rVV10": 6.42, "RPBE": 5.95, "rev-vdW-DF2": 7.12}, "methods_on_the_sign": "they agree", "bonds_cut": {"Mo–Mo": 6}, "atoms_tried": 3, "largest_move_of_the_rest_Å": 0.22, "doubts": ["Some of these results are doubtful; see the notes after them."], "notes_on_the_results": {"doubts": ["It's magnetic in r²SCAN+rVV10 (11.4 μB over all atoms) but hardly or not at all in RPBE, so that may be r²SCAN's known excess of magnetism."]}}]}, "the_modified_layer": {"about": "All in r²SCAN+rVV10, as means over each group. For the surface's own atoms, two numbers are the values before and after the modification. Bonds are judged by distance. A back bond joins two of the starting surface's atoms, other than H and terminal groups, and counts as broken once it's 25% longer or another atom has gone into it. ICOHP (more negative for a stronger covalent bond, and not a bond energy) and the bond order ICOBI come from our DFT code's own, still provisional projection, and compare only between bonds of the same elements. Bader's charges are left out where their basins are in doubt. Löwdin's depend on the projection, and show only trends.", "added_atoms": [{"atoms": "5 N, bonded to 4 Mo", "height_over_those_Å": 0.82, "Bader_charge_e": -1.44, "Löwdin_charge_e": -0.78, "N–Mo": {"length_Å": 2.118, "range_Å": [2.02, 2.26], "ICOHP_eV": -3.92, "ICOBI": 0.59}}, {"atoms": "1 N, bonded to 5 Mo", "height_over_those_Å": 0.74, "Bader_charge_e": -1.44, "Löwdin_charge_e": -0.79, "N–Mo": {"length_Å": 2.175, "range_Å": [2.07, 2.33], "ICOHP_eV": -3.31, "ICOBI": 0.49}}], "lowest_and_highest_added_atom_over_the_starting_top_Å": [0.56, 0.61], "mean_distance_to_the_nearest_like_added_atom_Å": {"N": 3.14}, "the_surface's_atoms": [{"atoms": "6 Mo, bonded to 1 N of the added atoms", "rise_Å": -0.05, "Bader_charge_e": [0.05, 0.31], "change_of_Löwdin_charge_e": 0.13, "back_bonds_an_atom": {"before": 8.0, "kept": 8.0}, "kept_back_bonds": {"to": "Mo", "length_Å": [2.695, 2.745], "ICOHP_eV": [-2.1, -1.81], "ICOBI": [0.547, 0.465]}}, {"atoms": "5 Mo, bonded to 2 N of the added atoms", "rise_Å": 0.17, "Bader_charge_e": [-0.1, 0.72], "change_of_Löwdin_charge_e": 0.47, "size_of_the_Hirshfeld_moment_μB": [0, 0.06], "back_bonds_an_atom": {"before": 6.0, "kept": 6.0}, "kept_back_bonds": {"to": "Mo", "length_Å": [2.713, 2.876], "ICOHP_eV": [-2.18, -1.43], "ICOBI": [0.605, 0.419]}}, {"atoms": "3 Mo, bonded to 3 N of the added atoms", "rise_Å": 0.21, "Bader_charge_e": [-0.1, 0.92], "change_of_Löwdin_charge_e": 0.57, "size_of_the_Hirshfeld_moment_μB": [0, 0.06], "back_bonds_an_atom": {"before": 6.0, "kept": 6.0}, "kept_back_bonds": {"to": "Mo", "length_Å": [2.713, 2.891], "ICOHP_eV": [-2.18, -1.26], "ICOBI": [0.605, 0.368]}}], "broken_back_bonds_in_the_cell": 0, "the_cell's_net_and_summed_absolute_moments_μB": {"before": [6.67, 10.8], "after": [7.36, 12.3], "note": "9.5 of that last sum lies on the held atoms at the slab's back, and not in the modified layer."}}, "levels_eV": {"work_function_before_and_after": {"r²SCAN+rVV10": [4.15, 3.58], "RPBE": [3.91, 3.42], "rev-vdW-DF2": [4.36, 3.93]}, "its_change": {"r²SCAN+rVV10": -0.57, "RPBE": -0.49, "rev-vdW-DF2": -0.43}}, "other_structures": {"others_that_r²SCAN+rVV10_relaxed_to_within_0.01_to_0.2_eV_a_cell": 2, "some_with_other_sites_or_bonds (which needn't be the next lowest)": [{"r²SCAN+rVV10_energy_above_this_one_eV_a_cell": 0.01, "added_atoms": "4 N bonded to 4 Mo; 2 N bonded to 5 Mo. Broken bonds of the surface's own: 1. New ones: 3."}, {"r²SCAN+rVV10_energy_above_this_one_eV_a_cell": 0.57, "added_atoms": "6 N bonded to 5 Mo. Broken bonds of the surface's own: 0."}]}, "structure": {"about": "Relaxed in r²SCAN+rVV10, in Cartesian Å, and without its 32 deepest atoms.", "cell": [[8.893, 0.0, 0.0], [0.0, 8.893, 0.0], [0.0, 0.0, 29.0]], "added": ["N 2.54 6.61 11.91", "N 0.05 0.38 11.90", "N 0.04 4.52 11.90", "N 2.36 2.42 11.89", "N 6.48 2.23 11.88", "N 6.65 6.79 11.86"], "others": ["Mo 0.31 2.39 11.57", "Mo 1.94 8.50 11.55", "Mo 2.20 4.57 11.49", "Mo 8.70 6.54 11.48", "Mo 6.74 0.13 11.48", "Mo 6.66 4.26 11.45", "Mo 4.39 2.31 11.45", "Mo 4.61 6.66 11.44", "Mo 4.42 8.89 9.93", "Mo 4.48 4.45 9.88", "Mo 8.86 0.03 9.83", "Mo 2.22 2.23 9.80", "Mo 8.89 4.46 9.80", "Mo 2.21 6.67 9.80", "Mo 6.68 2.23 9.79", "Mo 6.69 6.69 9.77", "Mo 2.25 0.02 8.30", "Mo 6.64 8.87 8.28", "Mo 4.47 2.22 8.28", "Mo 2.24 4.42 8.28", "Mo 8.88 2.20 8.28", "Mo 4.42 6.67 8.28", "Mo 0.01 6.67 8.26", "Mo 6.66 4.46 8.26"]}, "notes_on_the_results": {"doubts": ["It's magnetic in r²SCAN+rVV10 (12.3 μB over all atoms) but hardly or not at all in RPBE, so that may be r²SCAN's known excess of magnetism.", "Of the starting surface: It's magnetic in r²SCAN+rVV10 (10.8 μB over all atoms) but hardly or not at all in RPBE, so that may be r²SCAN's known excess of magnetism."]}, "run_times": ["r²SCAN+rVV10 relaxation of the starting surface in our DFT code, with other functionals' single points (56 atoms): 2,791 s on 32 vCPUs (AMD EPYC).", "r²SCAN+rVV10 relaxations of a gas in our DFT code, with other functionals' single points, 5 runs (1 to 4 atoms): 29 to 924 s each on 8 vCPUs (AMD EPYC, Intel Xeon).", "r²SCAN+rVV10 relaxations with the treatment undone, in our DFT code (56 atoms): 3,124 s on 32 vCPUs (AMD EPYC 9755).", "r²SCAN+rVV10 relaxations of the surfaces that products leave behind, in our DFT code, with other functionals' single points, 2 runs (55 to 61 atoms): 1,841 to 6,138 s each on 32 vCPUs (AMD EPYC, AMD EPYC 9755).", "basin hopping on the learned potentials PET-MAD-XS and PET-MAD-S (1.6), 2 runs (62 atoms): 463 to 558 s each on 16 vCPUs (Intel Xeon).", "random changes to structures, with no calculation: 4 s on 4 vCPUs (AMD EPYC).", "relaxations with a learned potential, and not DFT, 2 runs (62 atoms): 1 to 22 s each on one shared H100.", "r²SCAN+rVV10 relaxations of a coverage's candidates in our DFT code, with other functionals' single points, 2 runs (62 atoms): 2,935 to 21,982 s each on 32 vCPUs (AMD EPYC 9755, Intel Xeon)."]}